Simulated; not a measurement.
{"formula": "TaCr2", "space_group": "P6_3/mmc", "property": "dilute substitutional solute", "of": {"solute": "Ga"}, "method": {"name": "r²SCAN supercell, relaxed in a fixed cell and corrected for its strain", "program": "dft", "known_error": "In pure non-magnetic metals, plain r²SCAN missed 22 measured heats of solution by 0.13 eV on average and up to 0.5, 32 changes of volume by 0.6 Å³ and up to 3.8, with transition metals' the worst, and 18 bindings with a vacancy by 0.07 eV and up to 0.2, and all three heats at saturation were 0.3 to 0.7 eV too high; no compound was checked."}, "notes": ["One atom of Ga took the place of one of Cr or Ta in a supercell of 48 atoms that repeats every 9.4 Å, and the atoms were relaxed in the fixed cell. Each of three unlike sites was calculated.", "An element's sites are numbered in the order in which the structure lists them.", "The values leave out spin–orbit coupling.", "The remaining notes are on the crystal's structure and ground state.", "A real form can lie above another if it is made at high pressure or temperature. DFT can also misrank two forms, as r²SCAN puts rutile above anatase, and hcp Co above bcc.", "r²SCAN puts the magnetic metals Cr, Fe and Co too low in energy beside many of their compounds, so one that has been made can seem unstable, most of all where that element is among its competing phases."], "caution": "The crystal's structure or ground state is in some doubt; see the notes after the results.", "structure": {"cell": {"a": 4.868, "c": 7.996}, "sites": [["Ta", "4f", "1/3", "2/3", 0.06], ["Cr", "2a", 0, 0, 0], ["Cr", "6h", 0.8302, 0.6604, 0.25]], "relaxed_in": "r²SCAN", "starting_structure": "a measured one from the Crystallography Open Database"}, "values": {"replaces": "Cr", "site": ["Cr", "2a", 0, 0, 0], "heat_of_solution_from_its_element_eV": -0.91, "chemical_potential_of_the_replaced_atom_for_that_heat_from_its_element_eV": 0.0, "heat_of_solution_at_saturation_eV": 0.01, "change_of_volume_Å3_per_solute_atom": 1.2}, "ground_state": {"method": "r²SCAN", "program": "dft", "energy_above_hull_meV_per_atom": 72, "magnetic_order": "none"}, "notes_on_the_results": {"notes": ["Its heat of solution on Cr1 is −0.91 eV, counted from α-Ga (space group Cmce), so dissolving it gives off heat. By these energies the host lies above a mixture of other phases, and so can't grow in equilibrium. The conditions that those would set stand in for its growth, with a chemical potential, counted from the element at 0 K, of 0.00 eV for Cr. The heat would be −0.66 eV on Cr2 and 0.41 eV on Ta. At saturation the heat on Cr1 is 0.01 eV, with chemical potentials, counted from the elements at 0 K, of −0.92 eV for Ga and 0.00 eV for Cr, in equilibrium with elemental Cr, elemental Ta and solid Ta₂Ga from OQMD. That heat depends on how stable solid Ta₂Ga really is, for which only a predicted structure was used. With little or no cost even then, it may dissolve far beyond the dilute limit, or form a compound that isn't listed. The host lies 69 meV per atom above its competing phases of other formulas, and is taken as level with them for the chemical potentials, which is a convention: setting them by the host and some of those phases could move a heat by many times that much.", "With the Ga on Cr1, relaxing moves the nearest atoms: 6 Cr by 0.05 Å outwards; 6 Ta by under 0.01 Å. The Ga stays on the site, and as nearest neighbours has 6 Cr at 2.50 Å and 6 Ta at 2.85 Å. By the cell's stress and the host's bulk modulus, each atom of Ga would swell the crystal by 1.2 Å³, or 9% of a mean atom's volume. This state has no moments, and no run started with one on the solute.", "On Cr2 the Ga would change the volume by +1.9 Å³, and has 6 Cr at 2.46 to 2.53 Å and 6 Ta at 2.84 to 2.87 Å. On Ta it would change the volume by −3.7 Å³, and has 12 Cr at 2.83 to 2.86 Å and 4 Ta at 2.95 Å.", "No site between the atoms was calculated. Each cell was relaxed again after the Ga had been pushed 0.3 Å off its place, so that no symmetry could hold it. That gained no more than 0.02 eV. A lower form may still have been missed. Zero-point motion and the entropy of vibrations are left out.", "The remaining notes are on the crystal's structure and ground state.", "Another structure of this formula, one from the Materials Project in space group Fd-3m, lies 12 meV per atom below the crystal."]}, "run_times": {"this_property": ["Choice of a supercell: 2 s on 16 vCPUs (Intel Xeon).", "r²SCAN single point, 3 runs (12 atoms, 864 k-points): 55 to 67 s each on 4 vCPUs (Intel Xeon), summing to 3.0 min.", "r²SCAN single point, 6 runs (48 atoms): from 71 s to 4.8 min (both of those: 3×3×3 k-mesh, spin-polarised) on 16 vCPUs, summing to 14 min.", "r²SCAN relaxation in a fixed cell, 9 runs (48 atoms, 3×3×3 k-mesh): from 26 s (4 steps) to 1.8 min (5 steps) on 16 vCPUs (Intel Xeon), summing to 11 min.", "Together these used 6.9 vCPU-hours.", "Its runs, timed or not, include those on the perfect crystal, but not any shared ones behind its elements' energies and its competing phases."]}}